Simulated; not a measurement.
{"formula": "Cs5NbS4F2", "space_group": "Amm2", "property": "orbital make-up of the electronic states", "method": {"name": "r²SCAN+rVV10, with Löwdin's projections of the states", "program": "our DFT code", "known_error": "In our tests on 61 crystals, our DFT code and VASP agreed within 0.05 eV on a centre and 1 point on a share nine times in ten, but another choice of orbitals often changes a share by 10 to 60% of itself, and typically moves a centre by 0.1 eV, or by 0.3 for an early metal's d and 0.7 for a metal's p."}, "notes": ["Our DFT code projects the states on free atoms' orbitals, made orthogonal by Löwdin's method, and our own script averages over energy, so counts and shares are approximate.", "A shell's centre is the mean energy of the middle 80% of its filled states, over all its element's atoms, and its marks are the means around their 10% and 90% points. Its count includes its share of the bonds, so a formally empty shell has one too.", "What a shell has below the lowest energy that is counted, as in the 2s bands of N, O and F, is left out, so its count can be short.", "Energies are from the valence-band top, and states are counted down to −12 eV, or −17 for Cs 5p. A shell may have gaps between its marks, so its centre is a mean and needn't be a level. Weight in a distant band can pull a mark far out, and the centre too.", "The shares of the highest filled and the lowest empty state are means over any states that are degenerate with them. Those within 0.3 eV can differ, since a flatter band nearby can outweigh that state.", "The rest of the states lies in shells that aren't named, such as most elements' outer s, or in no orbital, as between the atoms. Most metals' empty p shells aren't projected on, so their neighbours' counts and shares take in part of that weight.", "The empty d shell of Cs isn't projected on, so the other atoms' shares take in part of that weight.", "These states are calculated without spin–orbit coupling, which would split Cs 5p.", "The remaining notes are on the crystal's structure and ground state.", "The gap in r²SCAN+rVV10 is typically 20 to 30% too narrow, by our tests."], "structure": {"cell": {"a": 8.964, "b": 12.345, "c": 7.742}, "sites": [["Cs", "2a", 0, 0, 0], ["Cs", "8f", 0.2286, 0.1982, 0.3983], ["Nb", "2b", 0.5, 0, 0.8957], ["S", "4c", 0.291, 0, 0.726], ["S", "4e", 0.5, 0.1465, 0.0741], ["F", "4d", 0, 0.2121, 0.1341]], "relaxed_in": "r²SCAN+rVV10", "starting_structure": "a calculated one from the Alexandria database"}, "values": {"filled_shells": {"Cs 5p": {"electrons_per_atom": 6.0, "centre_eV": -7.38, "lower_mark_eV": -7.7, "upper_mark_eV": -7.0}, "Nb 4d": {"electrons_per_atom": 3.8, "centre_eV": -2.01, "lower_mark_eV": -7.4, "upper_mark_eV": -1.7}, "S 3p": {"electrons_per_atom": 4.9, "centre_eV": -1.08, "lower_mark_eV": -2.0, "upper_mark_eV": 0.0}, "F 2p": {"electrons_per_atom": 5.9, "centre_eV": -2.35, "lower_mark_eV": -2.9, "upper_mark_eV": -2.1}}, "shares_within_0.3_eV_of_the_valence_band_top_percent": {"S 3p": 96, "the rest": 4}, "shares_within_0.3_eV_of_the_conduction_band_bottom_percent": {"Nb 4d": 58, "S 3p": 28, "the rest": 14}, "shares_of_the_highest_filled_state_percent": {"S 3p": 97, "F 2p": 1, "the rest": 3}, "shares_of_the_lowest_empty_state_percent": {"Nb 4d": 59, "S 3p": 23, "the rest": 18}}, "ground_state": {"method": "r²SCAN+rVV10", "program": "our DFT code", "energy_above_hull_meV_per_atom": 72, "magnetic_order": "none"}, "notes_on_the_results": {"notes": ["The highest energy at which Cs 5p holds most of the states is −6.87 eV, and the next band begins 4.35 eV above that."]}, "run_times": {"this_property": ["Our DFT code, r²SCAN+rVV10 single point with density of states (12 atoms, 48 k-points, 567-point k-mesh for the density of states): 45 s on 16 vCPUs (Intel Xeon)."]}}